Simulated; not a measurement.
{"formula": "SiC", "crystal": "3C-SiC", "space_group": "F-43m", "property": "how much a point defect lowers the lattice thermal conductivity", "of": {"defect": "Ti on C's site", "site": "4c (0.25, 0.25, 0.25)", "charge": 1, "unpaired_electrons": 1, "guest's_distance_from_that_site_in_r²SCAN_Å": 1.29, "masses_amu": {"Ti": 47.9, "C": 12.0}, "1e20_per_cm3_as_percent_of_the_atoms": 0.1}, "series": ["Defects on C's site in 3C-SiC, at a charge of +1, as scatterers of heat", "Ti on C's site in 3C-SiC, at each charge, as a scatterer of heat", "Ti on C's site in different crystals, at a charge of +1, as a scatterer of heat"], "method": {"programs": "VASP 6.6.1 for the forces, phono3py 4.13 for three-phonon scattering and the Boltzmann equation, FourPhonon 1.3 for four-phonon scattering, and our own scripts for the sum over the three lowest branches, isotope scattering (by Tamura's formula), relaxations, force constants and T-matrix", "steps": ["The defect's spin and starting structure were taken from a separate search of ours in VASP, among several structures. By that search's energies in r²SCAN, set against HSE06's band edges, this is its stable charge for Fermi levels from 1.78 to 2.06 eV above the valence-band top, in a gap of 2.23 eV.", "It was relaxed in r²SCAN in supercells of 64 and 216 sites, and from r²SCAN's structure in HSE06 and in PBEsol in 64, each at that method's own lattice constants, in a uniform background charge, with its spin held. Since one k-point can distort a defect in the small supercell, r²SCAN relaxed it there with 4 symmetric ones, and the force that one alone then leaves was taken out of the other two methods' relaxations. Its distances and stretching constants are given for the large supercell in r²SCAN, and for the small one in the other two. ", "In each of those, force constants were calculated for the guest and its first neighbours, and for any far-moved or spin-bearing atoms and their neighbours, by moves of ±0.02 Å, with symmetry used for equivalent atoms. In r²SCAN's small supercell that was done for the nearest 20 atoms, out to about the second neighbours, and every method takes the outer ones' part from there. HSE06 and PBEsol take the change from the small supercell to the large one from r²SCAN. Further out, to about 8 Å, the change in the force constants comes from the defect's strain and the pure crystal's third-order constants.", "Each phonon's rate of scattering is the T-matrix's, which holds to all orders for one defect in an endless crystal (after Mingo and others, 2010). It's averaged over the defect's orientations, multiplied by the concentration, and added to the phonon's other rates. A rate that is given for a frequency is a weighted mean over the phonons within about 12% of it, each scaled to it as the fourth power (or within about 20% and as the square, for the pure crystal's). So near a sharp resonance it can be far from the rate at that very frequency. Mass and bonds interfere, so their separate parts don't add up to the whole. A resonance here is a frequency at which one scattering channel's phase shift rises through an odd multiple of π/2, where that channel scatters as strongly as it can. It may be sharp or very broad, and is counted only if the shift goes on by at least 0.1π before it falls back. The shifts are found with the crystal's spectrum smoothed over about 0.2% of its highest frequency, so a resonance that needs a sharper feature of that spectrum, such as a flat band's edge, isn't counted. In 200 tests on coarser grids of frequencies and wavevectors, 96% gave the same result within 3%. In the others the lowest resonance moved by up to 60%, or was found on only one grid.", "The pure crystal was relaxed in each method, at 0 K and with no thermal expansion. HSE06's was relaxed in r²SCAN with the hybrid's change in the forces and stress added, as found in a supercell of 64 atoms.", "Its harmonic force constants come from moving each atom by ±0.02 Å, in r²SCAN in a supercell of 216 atoms. HSE06's and PBEsol's are those, plus the method's own difference from r²SCAN in 64 atoms. Each supercell has one k-point, away from Γ, and a cutoff of 420 eV. The dipoles' long-range part has VASP's Born charges in PBEsol, and the electronic permittivity in r²SCAN from our DFT code. It's multiplied by 1.02 in HSE06 and 0.92 in PBEsol, as fitted to their distant force constants.", "Its third- and fourth-order constants were fitted to the forces in small, randomly shaken supercells, in r²SCAN and in PBEsol. HSE06 has no fit of its own. It takes r²SCAN's, with the third order multiplied by 1.02, the ratio of the two methods' cubic forces in one shaken supercell.", "The conductivity is the lattice's alone, with three-phonon, four-phonon and natural isotope scattering, and is a mean over directions unless one is named. Relaxation times were summed over a mesh of 29,791 wavevectors, except in the three lowest branches, which our own script summed over 6,000 distinct ones that crowd towards Γ. There the three- and four-phonon rates are interpolated, with the three-phonon ones near Γ calculated on meshes two and four times as fine. For longer waves than were calculated, both are taken to fall as the square of the frequency. What the full solution of the Boltzmann equation adds to the relaxation times' result was taken from a mesh of 9,261 wavevectors, and the tunnelling between branches was added."], "known_error": "This method missed our pass mark against measurements at 300 K. For 11 impurities that give few free carriers, r²SCAN's added thermal resistivity is typically off by a factor of 1.6, either way, where the mark was 1.5. The worst three are off by 2.5 to 3, and the conductivity itself typically by 22%. Of 21 pairs of their samples that differ clearly, 15 are in the right order. A twelfth impurity gave no result. It's much worse for dopants that give free carriers. For five in Si, 3C-SiC and GaN, the measured added resistivity is typically four times r²SCAN's, and can be far more, probably because the carriers' own scattering is left out. So these values aren't those of a crystal with that many free carriers. The change in the force constants is cut off beyond the nearest atoms, in every method alike. Against r²SCAN's own forces for a frozen sound wave, on ten dopants, that put the bonds' part of the scattering off by about 10% in the middle of the acoustic band, and by a typical factor of 1.5 (2.7 at worst) at the lowest frequencies tested, either way. Against published calculations of 12 defects, r²SCAN's added resistivity is within 40% for nine. For three shallow dopants it's about two to four times smaller than theirs, which we haven't explained."}, "results": {"r²SCAN": {"mean_conductivity_at_300_K_without_free_carriers_W_per_m_K": {"pure": 477, "1e17 per cm³": 474, "1e18 per cm³": 451, "1e19 per cm³": 337, "1e20 per cm³": 166, "1e21 per cm³": 57.4}, "defects_per_cm3_that_lower_it_by": {"a tenth": 2.1e+18, "half": 3.6e+19}, "with_1e20_defects_per_cm3": {"fall_at_300_K_percent": 65, "added_thermal_resistivity_at_300_K_m_K_per_kW": 3.9, "conductivity_at_300_K_with_part_of_the_scattering_W_per_m_K": {"the change of mass alone": 278, "the change of the bonds alone": 195}, "other_conductivities_W_per_m_K": {"at 200 K": {"pure": 921, "with_defects": 244}, "at 400 K": {"pure": 317, "with_defects": 131}, "at 600 K": {"pure": 190, "with_defects": 95.0}, "with boundaries that limit free paths to 20 nm, at 300 K": {"pure": 37.9, "with_defects": 24.8}, "with boundaries that limit free paths to 100 nm, at 300 K": {"pure": 115, "with_defects": 46.2}, "with boundaries that limit free paths to 1000 nm, at 300 K": {"pure": 282, "with_defects": 75.2}}, "below_which_half_of_the_heat_is_carried_by_relaxation_times_at_300_K": {"frequency_THz": {"pure": 5.7}, "free_path_nm": {"pure": 470}}, "mean_scattering_rates_of_phonons_at_300_K_per_ns": {"2 THz": {"by_the_defects": 0.56, "by_their_mass_alone": 0.12, "by_their_bonds_alone": 0.4, "in_the_pure_crystal": 1.9}, "3 THz": {"by_the_defects": 4.0, "by_their_mass_alone": 0.69, "by_their_bonds_alone": 2.4, "in_the_pure_crystal": 9.2}, "4 THz": {"by_the_defects": 28, "by_their_mass_alone": 2.8, "by_their_bonds_alone": 10, "in_the_pure_crystal": 8.1}, "6 THz": {"by_the_defects": 260, "by_their_mass_alone": 31, "by_their_bonds_alone": 150, "in_the_pure_crystal": 25}, "8 THz": {"by_the_defects": 250, "by_their_mass_alone": 100, "by_their_bonds_alone": 240, "in_the_pure_crystal": 28}, "12 THz": {"by_the_defects": 180, "by_their_mass_alone": 38, "by_their_bonds_alone": 160, "in_the_pure_crystal": 100}}}, "lowest_resonance": {"frequency_THz": 4.9}, "the_guest's_neighbours": [{"to": "3 C", "distance_Å": 2.17, "stretching_constant_eV_per_Å2": 6.2}, {"to": "3 Si", "distance_Å": 2.28, "stretching_constant_eV_per_Å2": 14.6}, {"to": "1 Si", "distance_Å": 2.93, "stretching_constant_eV_per_Å2": 0.0}], "C's_neighbours_in_the_pure_crystal": [{"to": "4 Si", "distance_Å": 1.89, "stretching_constant_eV_per_Å2": 10.0}], "principal_stiffnesses_against_moving_that_atom_alone_eV_per_Å2": {"Ti": [11.3, 31.5, 31.5], "C in the pure crystal": [25.4, 25.4, 25.4]}}, "HSE06": {"mean_conductivity_at_300_K_without_free_carriers_W_per_m_K": {"pure": 517, "1e17 per cm³": 514, "1e18 per cm³": 487, "1e19 per cm³": 356, "1e20 per cm³": 169, "1e21 per cm³": 57.5}, "defects_per_cm3_that_lower_it_by": {"a tenth": 1.9e+18, "half": 3.1e+19}, "with_1e20_defects_per_cm3": {"fall_at_300_K_percent": 67, "added_thermal_resistivity_at_300_K_m_K_per_kW": 4.0, "conductivity_at_300_K_with_part_of_the_scattering_W_per_m_K": {"the change of mass alone": 295, "the change of the bonds alone": 197}, "other_conductivities_W_per_m_K": {"at 200 K": {"pure": 986, "with_defects": 245}, "at 400 K": {"pure": 344, "with_defects": 134}, "at 600 K": {"pure": 207, "with_defects": 98.2}, "with boundaries that limit free paths to 20 nm, at 300 K": {"pure": 39.1, "with_defects": 25.2}, "with boundaries that limit free paths to 100 nm, at 300 K": {"pure": 121, "with_defects": 47.1}, "with boundaries that limit free paths to 1000 nm, at 300 K": {"pure": 305, "with_defects": 76.6}}, "below_which_half_of_the_heat_is_carried_by_relaxation_times_at_300_K": {"frequency_THz": {"pure": 5.8}, "free_path_nm": {"pure": 510}}, "mean_scattering_rates_of_phonons_at_300_K_per_ns": {"2 THz": {"by_the_defects": 0.59, "by_their_mass_alone": 0.12, "by_their_bonds_alone": 0.43, "in_the_pure_crystal": 1.9}, "3 THz": {"by_the_defects": 4.2, "by_their_mass_alone": 0.69, "by_their_bonds_alone": 2.6, "in_the_pure_crystal": 8.5}, "4 THz": {"by_the_defects": 30, "by_their_mass_alone": 2.8, "by_their_bonds_alone": 12, "in_the_pure_crystal": 7.4}, "6 THz": {"by_the_defects": 250, "by_their_mass_alone": 31, "by_their_bonds_alone": 180, "in_the_pure_crystal": 22}, "8 THz": {"by_the_defects": 250, "by_their_mass_alone": 99, "by_their_bonds_alone": 240, "in_the_pure_crystal": 28}, "12 THz": {"by_the_defects": 190, "by_their_mass_alone": 37, "by_their_bonds_alone": 170, "in_the_pure_crystal": 91}}}, "lowest_resonance": {"frequency_THz": 4.8}, "the_guest's_neighbours": [{"to": "3 C", "distance_Å": 2.15, "stretching_constant_eV_per_Å2": 6.6}, {"to": "3 Si", "distance_Å": 2.27, "stretching_constant_eV_per_Å2": 15.4}, {"to": "1 Si", "distance_Å": 2.95, "stretching_constant_eV_per_Å2": -0.2}], "C's_neighbours_in_the_pure_crystal": [{"to": "4 Si", "distance_Å": 1.88, "stretching_constant_eV_per_Å2": 10.5}], "principal_stiffnesses_against_moving_that_atom_alone_eV_per_Å2": {"Ti": [12.2, 32.4, 32.4], "C in the pure crystal": [26.1, 26.1, 26.1]}}, "PBEsol": {"mean_conductivity_at_300_K_without_free_carriers_W_per_m_K": {"pure": 463, "1e17 per cm³": 460, "1e18 per cm³": 438, "1e19 per cm³": 324, "1e20 per cm³": 154, "1e21 per cm³": 54.5}, "defects_per_cm3_that_lower_it_by": {"a tenth": 2.1e+18, "half": 3.3e+19}, "with_1e20_defects_per_cm3": {"fall_at_300_K_percent": 67, "added_thermal_resistivity_at_300_K_m_K_per_kW": 4.3, "conductivity_at_300_K_with_part_of_the_scattering_W_per_m_K": {"the change of mass alone": 268, "the change of the bonds alone": 178}, "other_conductivities_W_per_m_K": {"at 200 K": {"pure": 892, "with_defects": 229}, "at 400 K": {"pure": 306, "with_defects": 121}, "at 600 K": {"pure": 182, "with_defects": 87.7}, "with boundaries that limit free paths to 20 nm, at 300 K": {"pure": 37.5, "with_defects": 24.1}, "with boundaries that limit free paths to 100 nm, at 300 K": {"pure": 113, "with_defects": 44.7}, "with boundaries that limit free paths to 1000 nm, at 300 K": {"pure": 279, "with_defects": 72.8}}, "below_which_half_of_the_heat_is_carried_by_relaxation_times_at_300_K": {"frequency_THz": {"pure": 5.5}, "free_path_nm": {"pure": 510}}, "mean_scattering_rates_of_phonons_at_300_K_per_ns": {"2 THz": {"by_the_defects": 0.62, "by_their_mass_alone": 0.13, "by_their_bonds_alone": 0.43, "in_the_pure_crystal": 2.6}, "3 THz": {"by_the_defects": 4.6, "by_their_mass_alone": 0.82, "by_their_bonds_alone": 2.8, "in_the_pure_crystal": 8.7}, "4 THz": {"by_the_defects": 41, "by_their_mass_alone": 3.4, "by_their_bonds_alone": 13, "in_the_pure_crystal": 7.2}, "6 THz": {"by_the_defects": 230, "by_their_mass_alone": 42, "by_their_bonds_alone": 230, "in_the_pure_crystal": 25}, "8 THz": {"by_the_defects": 220, "by_their_mass_alone": 84, "by_their_bonds_alone": 200, "in_the_pure_crystal": 32}, "12 THz": {"by_the_defects": 220, "by_their_mass_alone": 38, "by_their_bonds_alone": 200, "in_the_pure_crystal": 100}}}, "lowest_resonance": {"frequency_THz": 4.7}, "the_guest's_neighbours": [{"to": "3 C", "distance_Å": 2.11, "stretching_constant_eV_per_Å2": 7.4}, {"to": "3 Si", "distance_Å": 2.29, "stretching_constant_eV_per_Å2": 13.8}, {"to": "1 Si", "distance_Å": 3.03, "stretching_constant_eV_per_Å2": -0.7}], "C's_neighbours_in_the_pure_crystal": [{"to": "4 Si", "distance_Å": 1.89, "stretching_constant_eV_per_Å2": 10.1}], "principal_stiffnesses_against_moving_that_atom_alone_eV_per_Å2": {"Ti": [15.1, 30.7, 30.7], "C in the pure crystal": [24.3, 24.3, 24.3]}}}, "agreement": "At 300 K, 1e20 of these defects per cm³ lower the mean conductivity by 65% in r²SCAN, 67% in HSE06 and 67% in PBEsol. So the methods agree closely on the added resistivity, whose largest value is 1.10 times the smallest. Beside that of the C that it replaces, the guest's mean stiffness is 2% lower in r²SCAN, 2% lower in HSE06 and 5% higher in PBEsol. In every method the change of the bonds alone scatters more than that of mass. The lowest resonance is at 4.9 THz in r²SCAN, 4.8 THz in HSE06 and 4.7 THz in PBEsol.", "structure": {"host": {"cell_in_Å": {"r²SCAN": {"a": 4.354}, "HSE06": {"a": 4.344}, "PBEsol": {"a": 4.358}}, "sites_in_r²SCAN": [["Si", "4a", 0.0, 0.0, 0.0], ["C", "4c", 0.25, 0.25, 0.25]], "starting_structure": "a measured one from the Crystallography Open Database"}, "the_guest's_place_in_r²SCAN_as_fractions_of_the_cell": [0.42, 0.42, 0.421], "nearby_atoms_in_r²SCAN_in_Å_from_the_guest_with_x_along_a_and_y_in_the_plane_of_a_and_b": [["Ti", 0.0, 0.0, 0.0], ["C", 1.43, 1.43, -0.79], ["C", 1.43, -0.78, 1.43], ["C", -0.78, 1.43, 1.43], ["Si", 0.44, 0.44, -2.19], ["Si", 0.45, -2.19, 0.44], ["Si", -2.19, 0.45, 0.44], ["Si", 2.59, 0.34, 0.33], ["Si", 0.34, 0.34, 2.59], ["Si", 0.34, 2.59, 0.33], ["Si", -1.69, -1.69, -1.7]]}, "notes": {"on all the methods": ["These values are for this defect alone, spread at random, with no clusters or precipitates. The higher concentrations may be far more than the crystal can dissolve.", "A charged defect comes with free carriers or with other defects that balance its charge, and their own scattering is left out, as is any heat that carriers conduct. For a shallow dopant, the free carriers can scatter more than the dopant does.", "The charge's pull on the ions is included only within the supercell. In 16 tests in r²SCAN, carrying it on to 11 Å by Coulomb's law typically raised the added resistivity by about 10% (from −4 to +21%), so it's probably a little low here, unless other charges screen that pull. The rates at the lowest frequencies typically rose by half, and at most nearly threefold, while some others fell. In 56 more tests it moved the lowest resonance by over 10% in about a tenth, and at most by a factor of two.", "Scattering by the defect's spin, or by its hopping between equivalent distortions, is left out.", "In r²SCAN the guest has moved 1.3 Å off the site of the C that it replaces, so it isn't a plain substitution, and is more like an interstitial beside a vacancy.", "Spin–orbit coupling is left out.", "In r²SCAN, the added resistivity at 1e20 per cm³ changes by 6.3% without the finest mesh of wavevectors, by relaxation times, and by 1.8% if the second neighbours' own force constants come from the strain alone.", "In the small supercell, one k-point leaves a force of up to 0.23 eV/Å in r²SCAN on the structure that was relaxed with several. So the defect feels its periodic images strongly there, and the other methods' differences from r²SCAN are less sure.", "The pure crystal's own force constants and scattering rates were calculated once beforehand, in 93 core-hours, which the runs below leave out.", "VASP prints its BRMIX warning once in a charged cell's first, rough run, since that starts from neutral atoms' density. That one is harmless."], "on PBEsol": ["Its highest filled level lies only 0.16 eV below the lowest empty one of that spin. The force constants are sensitive to that gap, and phonons may also scatter by exciting the electrons, which is left out."]}, "run_times": ["r²SCAN relaxation in VASP, 2 runs (64 to 216 atoms): 1,179 to 1,761 s each on 32 vCPUs (AMD EPYC, Intel Xeon).", "r²SCAN relaxation in VASP (64 atoms): 70 s on 16 vCPUs (AMD EPYC).", "r²SCAN force constants in VASP, 2 runs (64 atoms): 354 to 1,162 s each on 16 vCPUs (AMD EPYC, Intel Xeon).", "the change in the force constants, and the supercell's stability, 4 runs: 1 to 2 s each on 4 vCPUs (AMD EPYC, Intel Xeon).", "r²SCAN force constants in VASP, 5 runs (216 atoms): 1,448 to 2,563 s each on 32 vCPUs (AMD EPYC, Intel Xeon).", "the T-matrix, and the Boltzmann equation in phono3py, 3 runs: 283 to 458 s each on 16 vCPUs (AMD EPYC, Intel Xeon).", "the scattering's phase shifts, for any resonances, 3 runs: 80 to 109 s each on 16 vCPUs (AMD EPYC, Intel Xeon).", "HSE06 relaxation in VASP (64 atoms): 456 s on 16 vCPUs (Intel Xeon).", "HSE06 single point, with the orbitals' phases, in VASP (64 atoms): 162 s on 16 vCPUs (Intel Xeon).", "HSE06 force constants in VASP, 2 runs (64 atoms): 1,650 to 1,692 s each on 16 vCPUs (Intel Xeon).", "PBEsol relaxation in VASP (64 atoms): 149 s on 16 vCPUs (Intel Xeon).", "PBEsol force constants in VASP (64 atoms): 1,318 s on 16 vCPUs (Intel Xeon)."]}